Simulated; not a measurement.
{"property": "core-level binding energies and their shifts (XPS)", "surface": "bare Si₀.₅Ge₀.₅(100), with buckled dimers (p(2×2))", "species": "Si2Cl6 (hexachlorodisilane), after a reaction on the surface. It is split into Cl5Si2 (bonded to the surface's Ge) and Cl (bonded to the surface's Si). Within the adsorbate 1 Si–Cl bond opened.", "structure_from": "r²SCAN+rVV10 in our DFT code relaxed it, after a search with a learned potential. That search was for the whole adsorbate and met this product on the way, so other products may lie lower, and the barrier to it wasn't calculated. In that functional it lies at -2.45 eV from the clean slab and the free adsorbate.", "series": ["Core levels of the products of the adsorption of Si2Cl6 on the bare (100) faces of group IV, changing the crystal", "Core levels of the products of the adsorption of Si2Cl6 on Si₀.₅Ge₀.₅(100), changing how the surface is ended"], "slab": "The slab was cut from the bulk crystal, with 7 atomic layers and an H-capped back. The lowest 2 layers and their H are held. Here its cell has 30 Si, 28 Ge, 16 H and 6 Cl in all, on 1.22 nm², which makes 0.82 of the added species per nm². The alloy is one random arrangement, with each layer half Ge and every dimer Si–Ge, whereas Ge gathers at a real face.", "definition": "A binding energy is the energy that takes one electron out of that atom's core shell, with the other electrons relaxed and the nuclei held, as in the main line of an X-ray photoelectron spectrum (XPS). It counts from the clean face's vacuum level, with the substrate's own lines held where they are on the clean face, as spectra are aligned in practice. A measured spectrum counts from the sample's Fermi level, and so lies several eV lower, so it's the distances between the lines here, the substrate's included, that compare with one. A shift is this line less the other, so that a positive one is a higher binding energy. Its initial-state part is the change in the depth of the shell's Kohn–Sham level without a hole, and its final-state part is the rest, which is negative where the hole is better screened. Satellites, multiplets and vibrations are left out.", "method": "Plane-wave PAW DFT in VASP 6.6.1, in r²SCAN, HSE06 and PBEsol, all on that one structure, with a cutoff of 450 eV, real-space projectors, Gaussian smearing of 0.05 eV, a shifted 2×2 mesh, and the Coulomb kernel cut off across the vacuum. The PAW files are Si_GW, Ge_d, H and Cl_GW. Each energy is the difference of two self-consistent total energies, with and without the hole (ΔSCF). The hole is spherical and has no spin, and the rest of the core is frozen. The runs have no spin. The electron leaves the slab. Our own classical correction turns the thin slab, with a hole in every cell, into a thick solid with one hole. It treats the hole as a charge in a layered dielectric (after Komsa and Pasquarello, Phys. Rev. Lett. 110, 095505, 2013), whose permittivity is the slab's own answer to a field in r²SCAN. With a hole the bands' fillings are held, with few or no empty bands, so VASP's warnings of too few bands and of their order are expected. The energy is minimised until a step gains under 3 meV, or for at most 16 steps (twice, if those still gain over 30), in PBEsol from the ground state's orbitals, and then in each other functional from the last one's. That aims at the state which grows out of the ground state, though where the hole pulls an empty level down, electrons can drift into it. Ge's 3d shell is in the valence, so a hole in its 3p shell stands in for one in 3d. HSE06 took one point of that mesh, plus r²SCAN's change from there to the whole mesh. Charges are Bader's, from critic2, and count the hole's own. They're only a rough guide to a shift, since a hole makes its atom's basin swell, and the border between two atoms of one element moves easily. So a species' gain of Bader electrons overstates what the hole draws from the slab, most of all where its atom is bonded to the surface. A bond here is a distance within about 0.4 Å of the sum of two covalent radii.", "scale": "The calculation gives only differences, so each functional is made to match one measured line of each element, which no shift depends on: Si 2p3/2 at 107.1 eV in SiH4 gas (our estimate from the 107.3 eV that Ozaki et al., 2016 give for Si 2p, which we take for the doublet's centre); Cl 2p3/2 at 207.39 eV in HCl gas (as given by Beach, 1985); Ge 3d5/2 at 36.85 eV in GeH4 gas (our estimate from the unresolved doublet's 36.9 eV in Perry and Jolly, 1973, on a later calibration).", "known_errors": "Our lab check was on bare and ended faces of Si, Ge, diamond and SiC, small organic molecules on Si and Ge, and bare III–V faces. r²SCAN missed 31 measured shifts between two lines of one element in one sample by 0.12 eV on average, or 25% of their mean size (HSE06 by 0.12 eV and PBEsol by 0.14 eV), and by 0.6 at most, and had the right sign in 24 of the 25 of 0.2 eV or more. It missed 6 distances between lines of unlike elements by 0.17 eV on average, or 0.06% (HSE06 by 0.16 eV and PBEsol by 0.24 eV), and by 0.3 at most. In a change of those from one species or surface to another it missed by 0.23 eV, or 25% of the changes' mean size. That met our own marks. It had no case like this one, with such a species on this sort of substrate, so these values' errors may be larger. On the molecules by which we chose the PAW files, r²SCAN's shifts differed on average from those of all-electron PySCF, whose whole core relaxes, by 0.18 eV for Si (7%; 6 molecules; 0.11 eV in the final-state part alone), 0.09 eV for Cl (3%; 7 molecules; 0.03 eV in the final-state part alone) and 0.04 eV for Ge (1%; 5 molecules; 0.10 eV in the final-state part alone). In tests on a few insulators and semiconductors, a line moved by 0.03 eV on average and 0.16 at most with the holes twice as far apart, at the same coverage (21 holes, in PBEsol); by 0.03 eV on average and 0.10 at most with a thicker slab (9 holes, in PBEsol); by 0.01 eV on average and 0.08 at most with a finer k-mesh (15 holes, in PBEsol); by 0.03 eV on average and 0.13 at most with a cutoff of 600 eV and exact projectors (9 holes, in r²SCAN). Between our thin slabs of one compound, the distance of the substrate's own lines from each other varies by up to about 0.4 eV (0.7 in SrTiO₃). No shift of a surface species from a free molecule was checked against measurements, and such a one also has the error of the face's vacuum level. The lines are for this coverage, and include the field of the species in the other cells. In three PBEsol tests outside metals, a quarter of the coverage moved a line by 0.14 to 0.37 eV, or 14 to 27% of the species' change to the vacuum level. A line also depends on its structure: bonds 0.02 Å shorter moved one molecule's Hf 4f by 0.22 eV.", "substrate": {"about": "Its own lines are of a hole on one atom near the clean slab's middle, which is only 4 Å under its outermost atoms, moved by their initial-state shifts to the mean of that element's atoms there.", "binding_energy_eV": {"Si 2p3/2": {"r²SCAN": 104.21, "HSE06": 104.23, "PBEsol": 104.29}, "Ge 3d5/2": {"r²SCAN": 33.92, "HSE06": 33.94, "PBEsol": 33.93}}, "standard_deviation_of_those_atoms'_levels_in_r²SCAN_eV": {"Si": 0.13, "Ge": 0.08}, "electronic_permittivity_in_the_slab's_middle_in_r²SCAN": 13.5, "change_of_the_vacuum_level_from_the_clean_face's_in_r²SCAN_eV": -0.05}, "lines": [{"line": "Si 2p3/2", "atom": "Si1", "which_is": "Si in Cl5Si2, bonded to 2 Cl and Si, and to Ge of the surface", "atoms_like_it_with_itself": 1, "bond_lengths_ang": {"Cl": [2.05, 2.07], "Si": [2.35], "surface Ge": [2.36]}, "height_over_the_clean_face's_outermost_heavy_atom_ang": 1.7, "binding_energy_eV": {"r²SCAN": 106.68, "HSE06": 106.76, "PBEsol": 106.54}, "shifts": [{"from": "the substrate's own line", "eV": {"r²SCAN": 2.47, "HSE06": 2.53, "PBEsol": 2.25}, "initial-state_part_in_r²SCAN_eV": 1.75, "final-state_part_in_r²SCAN_eV": 0.72}, {"from": "free Si2Cl6's Si bonded to 3 Cl and Si", "eV": {"r²SCAN": -2.51, "HSE06": -2.54, "PBEsol": -2.51}, "initial-state_part_in_r²SCAN_eV": -0.5, "final-state_part_in_r²SCAN_eV": -2.01}], "in_r²SCAN": {"bader_charge_without_and_with_the_hole_e": [1.62, 0.61], "species'_gain_of_bader_electrons_with_the_hole": 0.64, "correction_for_the_hole's_images_already_included_eV": 2.75}}, {"line": "Cl 2p3/2", "atom": "Cl2", "which_is": "Cl, bonded to Si of the surface", "atoms_like_it_with_itself": 1, "bond_lengths_ang": {"surface Si": [2.08]}, "height_over_the_clean_face's_outermost_heavy_atom_ang": 1.5, "binding_energy_eV": {"r²SCAN": 203.92, "HSE06": 203.85, "PBEsol": 203.84}, "shifts": [{"from": "free Si2Cl6's Cl bonded to Si", "eV": {"r²SCAN": -2.53, "HSE06": -2.61, "PBEsol": -2.58}, "initial-state_part_in_r²SCAN_eV": -0.57, "final-state_part_in_r²SCAN_eV": -1.96}], "in_r²SCAN": {"bader_charge_without_and_with_the_hole_e": [-0.76, -0.04], "species'_gain_of_bader_electrons_with_the_hole": 0.17, "correction_for_the_hole's_images_already_included_eV": 2.62}}, {"line": "Si 2p3/2", "atom": "Si3", "which_is": "Si in Cl5Si2, bonded to 3 Cl and Si", "atoms_like_it_with_itself": 1, "bond_lengths_ang": {"Cl": [2.02, 2.03, 2.1], "Si": [2.35]}, "height_over_the_clean_face's_outermost_heavy_atom_ang": 2.8, "binding_energy_eV": {"r²SCAN": 107.81, "HSE06": 107.9, "PBEsol": 107.56}, "shifts": [{"from": "the substrate's own line", "eV": {"r²SCAN": 3.6, "HSE06": 3.68, "PBEsol": 3.27}, "initial-state_part_in_r²SCAN_eV": 2.51, "final-state_part_in_r²SCAN_eV": 1.09}, {"from": "free Si2Cl6's Si bonded to 3 Cl and Si", "eV": {"r²SCAN": -1.38, "HSE06": -1.4, "PBEsol": -1.49}, "initial-state_part_in_r²SCAN_eV": 0.27, "final-state_part_in_r²SCAN_eV": -1.65}], "in_r²SCAN": {"bader_charge_without_and_with_the_hole_e": [1.99, 1.31], "species'_gain_of_bader_electrons_with_the_hole": 0.38, "correction_for_the_hole's_images_already_included_eV": 2.91}}, {"line": "Cl 2p3/2", "atom": "Cl4", "which_is": "Cl in Cl5Si2, bonded to Si", "atoms_like_it_with_itself": 4, "bond_lengths_ang": {"Si": [2.07]}, "height_over_the_clean_face's_outermost_heavy_atom_ang": 1.4, "binding_energy_eV": {"r²SCAN": 204.74, "HSE06": 204.7, "PBEsol": 204.6}, "shifts": [{"from": "free Si2Cl6's Cl bonded to Si", "eV": {"r²SCAN": -1.71, "HSE06": -1.76, "PBEsol": -1.82}, "initial-state_part_in_r²SCAN_eV": 0.07, "final-state_part_in_r²SCAN_eV": -1.78}], "in_r²SCAN": {"bader_charge_without_and_with_the_hole_e": [-0.75, -0.04], "species'_gain_of_bader_electrons_with_the_hole": 0.3, "range_of_the_like_atoms'_initial-state_shifts_from_this_one_eV": [-0.06, 0.14], "correction_for_the_hole's_images_already_included_eV": 2.75}}, {"line": "Cl 2p3/2", "atom": "Cl5", "which_is": "Cl in Cl5Si2, bonded to Si", "atoms_like_it_with_itself": 1, "bond_lengths_ang": {"Si": [2.1]}, "height_over_the_clean_face's_outermost_heavy_atom_ang": 1.5, "binding_energy_eV": {"r²SCAN": 205.22, "HSE06": 205.19, "PBEsol": 205.07}, "shifts": [{"from": "free Si2Cl6's Cl bonded to Si", "eV": {"r²SCAN": -1.24, "HSE06": -1.27, "PBEsol": -1.35}, "initial-state_part_in_r²SCAN_eV": 0.75, "final-state_part_in_r²SCAN_eV": -1.99}], "in_r²SCAN": {"bader_charge_without_and_with_the_hole_e": [-0.72, -0.05], "species'_gain_of_bader_electrons_with_the_hole": 0.22, "correction_for_the_hole's_images_already_included_eV": 2.81}}, {"line": "Si 2p3/2", "atom": "Si6", "which_is": "surface Si bonded to Si and 2 Ge, and to Cl of the species", "atoms_like_it_with_itself": 1, "bond_lengths_ang": {"Si": [2.35], "Ge": [2.4, 2.45], "species Cl": [2.08]}, "height_over_the_clean_face's_outermost_heavy_atom_ang": -0.5, "binding_energy_eV": {"r²SCAN": 105.06, "HSE06": 105.11, "PBEsol": 105.06}, "shifts": [{"from": "the substrate's own line", "eV": {"r²SCAN": 0.85, "HSE06": 0.88, "PBEsol": 0.76}, "initial-state_part_in_r²SCAN_eV": 0.65, "final-state_part_in_r²SCAN_eV": 0.2}], "in_r²SCAN": {"bader_charge_without_and_with_the_hole_e": [0.79, -0.11], "correction_for_the_hole's_images_already_included_eV": 2.46}}, {"line": "Ge 3d5/2", "atom": "Ge7", "which_is": "surface Ge bonded to 2 Si and Ge, and to Si of the species", "atoms_like_it_with_itself": 1, "bond_lengths_ang": {"Si": [2.41, 2.45], "Ge": [2.46], "species Si": [2.36]}, "height_over_the_clean_face's_outermost_heavy_atom_ang": -0.5, "binding_energy_eV": {"r²SCAN": 34.17, "HSE06": 34.24, "PBEsol": 34.16}, "shifts": [{"from": "the substrate's own line", "eV": {"r²SCAN": 0.25, "HSE06": 0.3, "PBEsol": 0.23}, "initial-state_part_in_r²SCAN_eV": 0.2, "final-state_part_in_r²SCAN_eV": 0.05}], "in_r²SCAN": {"bader_charge_without_and_with_the_hole_e": [-0.25, -0.9], "correction_for_the_hole's_images_already_included_eV": 2.49}}], "agreement_of_the_functionals": {"shifts_whose_sign_they_agree_on": 9, "shifts_whose_sign_they_disagree_on": 0, "their_mean_span": "0.15 eV, or 8% of the shifts' mean size"}, "clean_face's_top_atoms'_binding_energies_in_r²SCAN_eV": ["Ge bonded to Si and 2 Ge, 0.0 Å deep: 33.40", "Si bonded to 3 Ge, 0.9 Å deep: 104.36", "Ge bonded to 2 Si and Ge, 0.0 Å deep: 33.38", "Ge bonded to 3 Si, 0.1 Å deep: 33.32", "Si bonded to Si and 2 Ge, 0.9 Å deep: 104.31", "Si bonded to 2 Si and Ge, 0.9 Å deep: 104.28", "Ge bonded to Si and 3 Ge, 1.5 Å deep: 33.81", "Si bonded to Si and 3 Ge, 1.6 Å deep: 104.17"], "structure": {"about": "In Å, with z along the outward normal. The atoms with lines are numbered, and the rest of the species and the slab's nearest atoms follow.", "cell_ang": [[11.067, 0.0, 0.0], [0.0, 11.067, 0.0], [0.0, 0.0, 24.0]], "atoms": ["Si1 0.00 0.00 0.00", "Cl2 3.05 -2.88 -0.21", "Si3 -1.29 -1.59 1.15", "Cl4 -1.30 1.60 -0.23", "Cl5 -2.79 -2.31 -0.14", "Si6 2.58 -2.34 -2.17", "Ge7 0.80 -0.65 -2.13", "Cl 1.51 0.55 1.27", "Cl -2.27 -0.77 2.72", "Cl -0.19 -3.18 1.75", "Si 1.54 -4.10 -3.33", "Ge 4.43 -1.22 -3.22", "Si -1.04 -1.47 -3.45", "Ge 1.69 1.34 -3.26", "Si -1.83 -3.45 -2.46", "Si 0.31 -2.79 -4.87", "Si -3.19 3.54 -2.54", "Ge 3.08 0.01 -4.84"]}, "run_times": ["the ground state of a slab in VASP, in PBEsol and then r²SCAN, with its answer to a field (80 atoms): 652 s on 16 vCPUs (Intel Xeon).", "the ground state of a slab in VASP, in PBEsol and then r²SCAN and then HSE06 (80 atoms): 1,473 s on 16 vCPUs (Intel Xeon).", "a core hole of a slab in VASP, in PBEsol and then r²SCAN, 7 runs (80 atoms): 360 to 815 s each on 16 vCPUs (AMD EPYC, Intel Xeon).", "a core hole of a slab in VASP, in PBEsol and then r²SCAN and then HSE06, 7 runs (80 atoms): 777 to 1,209 s each on 16 vCPUs (AMD EPYC, Intel Xeon)."]}